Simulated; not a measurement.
{"formula": "RbYZnCl6", "space_group": "P-31c", "property": "electric field gradients and quadrupole couplings", "method": {"name": "r²SCAN+rVV10", "program": "dft", "known_error": "In our tests on 74 crystals, 83 quadrupole couplings of various elements lay typically 10% from the measured ones, and within 25% four times in five, though small ones can be far off."}, "notes": ["The gradients are for atoms at rest. Vzz is the tensor's principal value of largest size. A coupling is the size of eQVzz/h, for the isotope's tabulated quadrupole moment Q (Stone, IAEA, INDC(NDS)-0833, 2021).", "The remaining notes are on the crystal's structure and ground state.", "The gap of a halide in r²SCAN+rVV10 is typically 25 to 35% too narrow, by our tests."], "caution": "Some of these results are doubtful; see the notes after them.", "values": {"sites": {"Rb": {"Vzz_1e21_V_per_m2": -2.33, "asymmetry": 0.0, "isotope": "87Rb", "quadrupole_coupling_size_MHz": 7.53, "highest_NQR_line_MHz": 3.76}, "Y": {"Vzz_1e21_V_per_m2": 1.58, "asymmetry": 0.0}, "Zn": {"Vzz_1e21_V_per_m2": -0.44, "asymmetry": 0.0, "isotope": "67Zn", "quadrupole_coupling_size_MHz": 1.31, "highest_NQR_line_MHz": 0.393}, "Cl": {"Vzz_1e21_V_per_m2": -5.62, "asymmetry": 0.95, "Vzz_axis": "at 88° to its shortest bond (to Zn)", "isotope": "35Cl", "quadrupole_coupling_size_MHz": 11.1, "highest_NQR_line_MHz": 6.33}}}, "structure": {"cell": {"a": 6.628, "c": 14.233}, "sites": [["Rb", "2b", 0, 0, 0], ["Y", "2c", "1/3", "2/3", 0.25], ["Zn", "2d", "2/3", "1/3", 0.25], ["Cl", "12i", 0.0194, 0.3801, 0.6477]], "relaxed_in": "r²SCAN+rVV10", "starting_structure": "a calculated one from the Alexandria database"}, "ground_state": {"method": "r²SCAN+rVV10", "program": "dft", "energy_above_hull_meV_per_atom": 45, "magnetic_order": "none"}, "notes_on_the_results": {"notes": ["By Löwdin's projections, Cl's p orbital along the axis of Vzz holds 1.92 electrons, and the two across it 1.84 each on average. These counts move charge from anions to cations, so they compare only between sites with like neighbours, and to about 0.03 electron. In our tests an imbalance of under 0.2 electron followed the gradient poorly.", "Where the asymmetry is near 1, Vzz's sign and axis say little."]}, "run_times": {"this_property": ["r²SCAN+rVV10 single point with electric field gradients (18 atoms, 75 k-points): 37 s on 4 vCPUs (Intel Xeon).", "r²SCAN+rVV10 single point (18 atoms, 75 k-points): 52 s on 4 vCPUs (Intel Xeon).", "Together these used 5.9 vCPU-minutes."]}}